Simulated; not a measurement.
{"film": "amorphous In–Ga oxide (In:Ga = 3:1)", "defect": "one added F", "series": "Added F atoms in amorphous In–Ga oxide (In:Ga = 3:1), from site to site", "method": "Plane-wave PAW DFT in our DFT code, at the one k-point (¼, ¼, ¼) and at the film's own fixed lattice. r²SCAN found the structures, with the middle of a smooth cutoff at 330 eV in the searches and then at 540 eV. HSE06, DD-PBE0 and HISS are single points at those structures, at 510 eV. DD-PBE0 has 1/ε∞ = 0.255 of exact exchange, by the film's calculated ε∞, and HISS is a double range-separated hybrid. An even number of electrons was relaxed without spin, and then tested for a lower magnetic state in r²SCAN, but not in the hybrids. \"HSE06, relaxed\" is no single point, but has each structure converged again in HSE06. At each charge DFT relaxed starting structures about the site. Where a first round of those gave a form of the wanted sort, with an even number of electrons, a learned potential proposed more. The lowest form of that sort was taken, which needn't be the lowest in the cell. Where hops were searched, it then settled, step by step, into any lower minimum that it reaches with its charge kept, either over less than 0.2 eV or, if that minimum is no hop away, by a way no higher than its lowest hop. The film wasn't annealed about it. Only the ion F⁻ was searched, between the film's atoms or in the place of an O that it pushes out. The first starts lay within about 3.5 Å of the chosen O, and were followed wherever they relaxed to. A formation energy has the Fermi level at the same method's conduction edge, counts F from ½F₂ at rest, and has Kumagai and Oba's correction for a charge's images. The edges are from a 2×2×2 mesh through Γ. Electrons that spread over more than a quarter of the atoms are the band's, and give no value. Atoms' charges and spins, lengths and harmonic wavenumbers are r²SCAN's, the last with all but the defect's own atoms held. A free energy adds the ideal gases, those atoms' modes and an O₂'s spin states, less the chosen O's three modes for each O of the film that those atoms include or replace, and no other change in the film's vibrations or edges. To see whether the glass itself had relaxed, each of r²SCAN's forms was undone and relaxed, which can miss a gain. A form one hop away wasn't, and may include one. It's the end of a hop that was recorded, and others may end lower. In, Ga and Zn count as bonded to O, F or N within 2.65, 2.35 and 2.5 Å, and to Cl within 0.35 more. Two anions are bonded within 2.1 Å, or 2.3 with Cl. A metal's count of O leaves out an added O₂. Its bond to O is broken or made if it passes that length by 0.15 Å on both sides. Coordinates are in Å from the middle of the defect's anions, or from the O that has most of a lone hole, as are a form's distances to the chosen site and to other forms. The film's change leaves out any atom that is added or taken out, with its bonds.", "film's_making": "The film is modelled by 8 cubic, periodic and stoichiometric cells of 180 atoms, with no surface and no hydrogen of their own. A learned potential cooled each from a melt, at 10 K/ps from 1,900 to 700 K, at no pressure. r²SCAN relaxed the cells to zero pressure, though a cube keeps a shear stress of about 1 GPa, and aged them: it put a vacancy (neutral, and +2) or a proton at each O, or a hydride beside each metal atom, relaxed, undid that and relaxed again, and kept any form that was over 0.04 eV lower with no O–O or metal–metal bond. A wider search can still find lower ones. A sputtered or ALD film isn't made so, and its structure may differ.", "known_errors": "At 30 sites of ten such defects in three compositions, r²SCAN's search was repeated with up to twice the starts and other random shakes. Of their 55 forms, 51 kept their energy within 0.05 eV. The other four differed by 0.3 to 0.5 eV (20 to 35% of r²SCAN's mean gap), two each way, so a search can miss a lower form. In cells four times as large, relaxed again in r²SCAN at the lower cutoff and with no new search, 55 formation energies moved by 0.13 eV, and 39 levels by 0.12 (root mean squares; both about 9% of that gap). Those of charged added O, of two holes and of two trapped electrons moved by up to 0.5. At the same structures, 16 r²SCAN levels differed in VASP by 0.04 eV, and 47 formation energies by 0.08 (root mean squares; 3 and 6% of that gap).", "lab_check": "No energy or level of this defect in an amorphous film was compared with a measurement, so those and their trends with composition are unchecked. In crystals, the enthalpies of making ZnF₂ and GaF₃ from their metals' oxides and F₂, with O₂ given off, were compared with measured ones, at 298 K and with r²SCAN's harmonic modes. HSE06's were 2.5% off (0.05 eV for each F; a root mean square), within our bar of 0.2 eV, r²SCAN's and DD-PBE0's 3%, and HISS's 6%. HSE06's gap of amorphous InGaZnO₄ is 21% under measured ones, and DD-PBE0's and HISS's are 8 to 9% over.", "cell": {"atoms": "In54 Ga18 O108", "side_Å": 13.21, "film's_density_g/cm³": 6.51}, "site": "cell 5, site 89, an O that was chosen at random, apart from its cell's others", "cell's_gap_eV": {"r²SCAN": 1.24, "HSE06": 2.21, "DD-PBE0": 2.95, "HISS": 3.14, "HSE06, relaxed": 2.24}, "calculated_static_permittivity_in_the_correction": 15.0, "charges": [{"charge": "−1", "starting_structures": "45", "it_is": "a fluoride ion", "its_anions": [{"atom": "F", "its_metals_(and_how_many_O_each_has)": "In at 2.25 Å (5 O), In at 2.36 Å (5 O), In at 2.37 Å (4 O)", "Bader_charge_e": -0.82}], "from_the_chosen_site_Å": 4.84, "film's_change": {"furthest_move": "O by 0.29 Å"}, "atoms_within_3.5_Å_xyz": "F 0.00 0.00 0.00; In 0.38 1.26 -1.82; In -0.48 -2.06 1.05; In 2.25 0.10 0.75; O -0.90 2.27 -0.54; O 2.12 -0.01 -1.38; O -1.51 -0.47 2.08; O 1.32 -1.33 1.82; O -0.50 -2.45 -1.01; In -2.31 1.26 0.80; In -1.90 -1.12 -2.03; O -2.94 -0.23 -0.51; O -0.13 -0.42 -3.04; O -0.85 2.21 2.13; O 2.30 2.14 0.98; Ga -0.33 0.43 3.32", "its_own_atoms'_wavenumbers_cm⁻¹": [362, 294, 183], "formation_energy_eV": {"r²SCAN": -2.83, "HSE06": -2.72, "DD-PBE0": -3.07, "HISS": -3.43, "HSE06, relaxed": -2.74}, "of_which_the_images'_correction_in_r²SCAN_eV": 0.09, "to_add_for_a_free_energy_eV": {"against": "1 bar of F₂", "100 °C": 0.32, "250 °C": 0.44}}], "note_on_the_runs": "A run of rough relaxations has up to four, with the time of all and the steps of the longest.", "run_times": ["rough r²SCAN relaxations of a search, in our DFT code, 13 runs (180 to 181 atoms): 78 to 933 s each on 4 vCPUs (AMD EPYC, Intel Xeon).", "relaxations with a learned potential, and not DFT (181 atoms): 8 s on one shared H100.", "r²SCAN relaxation and single point, in our DFT code (181 atoms): 288 s on 8 vCPUs (AMD EPYC).", "single points in HSE06, DD-PBE0, HISS, with the search for lower states, in our DFT code (181 atoms): 60 s on one H100.", "HSE06 relaxation and single point, in our DFT code (181 atoms): 40 s on one H100.", "r²SCAN force constants by finite differences, in our DFT code, 2 runs (180 to 181 atoms): 240 to 280 s each on 8 vCPUs (AMD EPYC).", "the molecule F₂ in each method, with its modes, in our DFT code (2 atoms): 210 s on 8 vCPUs (AMD EPYC 9755).", "rough r²SCAN relaxations of a search, in our DFT code (180 atoms): 80 s on 8 vCPUs (AMD EPYC).", "r²SCAN relaxation and single point, in our DFT code (180 atoms): 12 s on one H200.", "single points in HSE06, DD-PBE0, HISS, with the search for lower states, in our DFT code (180 atoms): 44 s on one H200.", "HSE06 relaxation and single point, in our DFT code (180 atoms): 26 s on one H200.", "single points in r²SCAN, HSE06, DD-PBE0, HISS, with the search for lower states, in our DFT code (180 atoms): 145 s on one H200.", "single points in HSE06, with the search for lower states, in our DFT code (180 atoms): 40 s on one H200."]}